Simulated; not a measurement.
{"material": "amorphous Si₆₂Sr₃₈ oxynitride with 37% N", "nominal_atomic_percent": {"N": 21.37, "O": 36.39, "Si": 26.19, "Sr": 16.05}, "how_its_cells_were_made": "The learned potential PET-MAD-S 1.6 cooled 6 melts of about 103 atoms (starting temperature 3700 to 4400 K) at 81 to 97 K/ps, with its pressure corrected to DFT's, to 45% of their starting temperature, and then to 300 K in a few ps. VASP, in r²SCAN+rVV10 without spin, then relaxed each glass's atoms and volume at 0 K. Springs kept the hot anions from pairing. So fast a quench leaves more disorder than a real glass has, and the composition may really crystallise or unmix.", "cell": "Number 3 of 6. One cell's values scatter about the glass's.", "atoms_in_the_cell": {"N": 22, "O": 37, "Si": 27, "Sr": 16}, "structure": {"method": "A learned potential's quench, last relaxed in r²SCAN+rVV10 by our DFT code.", "cubic_cell_side_angstrom": 11.228, "positions_angstrom": {"N": [[7.47, 9.19, 11.18], [9.9, 7.97, 1.12], [1.93, 10.68, 9.18], [5.18, 5.07, 3.47], [8.76, 4.52, 9.82], [5.09, 4.96, 0.65], [6.38, 0.36, 0.81], [9.34, 1.36, 3.26], [1.37, 6.27, 0.09], [5.8, 3.26, 9.86], [2.97, 3.85, 2.33], [11.18, 1.8, 1.14], [8.05, 10.05, 2.63], [0.4, 8.25, 9.37], [0.36, 10.25, 0.18], [8.9, 7.46, 9.56], [1.67, 6.04, 8.6], [7.55, 3.58, 7.4], [0.52, 10.4, 6.32], [9.76, 8.4, 7.04], [10.77, 10.44, 2.42], [6.28, 6.14, 9.44]], "O": [[2.34, 3.82, 7.34], [4.86, 11.13, 5.35], [9.56, 4.83, 5.87], [2.32, 8.08, 6.23], [9.43, 3.81, 1.95], [2.93, 2.23, 5.36], [8.32, 7.6, 4.13], [3.92, 5.0, 9.28], [9.4, 10.23, 4.91], [1.81, 3.45, 9.84], [7.71, 3.29, 4.54], [10.16, 10.09, 9.18], [6.53, 9.33, 4.71], [7.12, 10.39, 6.96], [1.07, 5.69, 2.73], [0.35, 3.22, 3.45], [6.33, 7.81, 2.55], [5.48, 1.49, 7.79], [4.36, 9.6, 8.4], [3.97, 1.05, 1.7], [10.25, 2.78, 8.3], [7.14, 0.77, 4.74], [1.2, 8.24, 2.03], [4.36, 9.72, 1.88], [4.21, 10.6, 10.74], [0.14, 8.36, 4.85], [2.95, 8.19, 10.09], [2.45, 9.98, 4.41], [9.01, 0.24, 0.51], [7.89, 1.89, 9.11], [5.01, 6.92, 5.67], [4.54, 4.32, 5.96], [1.97, 4.6, 4.91], [6.97, 5.42, 5.49], [9.36, 1.82, 5.86], [3.38, 6.64, 2.05], [7.87, 6.46, 0.33]], "Si": [[8.04, 4.24, 5.91], [8.4, 1.8, 4.61], [11.1, 9.06, 1.36], [8.62, 7.96, 0.03], [9.4, 10.81, 3.35], [10.46, 9.4, 5.86], [1.56, 7.12, 9.9], [5.36, 5.47, 5.07], [1.52, 9.27, 5.49], [4.18, 5.07, 2.1], [7.36, 8.69, 3.41], [10.03, 8.43, 8.72], [1.67, 4.23, 3.27], [3.04, 3.73, 5.88], [4.81, 11.03, 1.06], [7.91, 6.0, 9.9], [3.27, 9.79, 9.6], [0.55, 9.94, 9.72], [2.4, 4.56, 8.86], [10.37, 2.56, 2.42], [5.36, 4.86, 10.14], [6.4, 2.62, 8.42], [8.79, 3.35, 8.62], [7.68, 10.51, 0.98], [1.79, 6.72, 1.6], [10.61, 0.24, 0.94], [6.39, 10.76, 5.56]], "Sr": [[0.12, 2.87, 6.14], [6.3, 10.79, 9.27], [4.89, 1.98, 3.87], [0.39, 6.49, 6.62], [7.64, 2.54, 0.29], [2.07, 10.99, 2.39], [4.22, 8.43, 3.94], [10.29, 6.77, 3.32], [7.36, 5.52, 2.53], [3.99, 7.19, 7.83], [3.53, 2.7, 0.04], [9.28, 0.38, 7.62], [7.42, 7.73, 6.51], [3.21, 0.31, 6.99], [5.29, 7.75, 0.39], [11.06, 4.21, 10.93]]}}, "density": {"method": "The volume that VASP's r²SCAN+rVV10 gave after the learned potential's quench.", "known_error": "It was 4% from the measured density (root mean square) in 45 oxide glasses and dense films.", "g_per_cm3": 3.59}, "thermal_conductivity": {"method": "Calculated by the harmonic theory of Allen and Feldman, in r²SCAN+rVV10 without spin, by our plane-wave PAW DFT code. That relaxed the cell's atoms again at its volume, to 0.003 eV/Å, and found its force constants by perturbation theory, at 500 eV and Γ. They were interpolated to 4×4×4 wavevectors, with the long-ranged forces of the Born charges. A mode's diffusivity sums its couplings to the others by the heat flux, and we gave that sum's delta function a Gaussian's standard deviation of 1.3 meV, which is four spacings of the lower half of the modes. The modes have Bose–Einstein statistics, and the structure is frozen at every temperature. Anharmonicity, the long free paths of sound waves, any electrons' heat and a film's interfaces are left out.", "known_error": "It usually reads low, and it failed its check on films. For about 55 bulk oxide glasses at room temperature, it gave a median 0.8 of the measured value, and 0.65 to 1.1 for eight in ten. About a quarter of those were measured as diffusivities, which we multiplied by our own heat capacities. For 19 oxide and nitride films the median was 0.8 too, but that range was 0.5 to 1.6, and it predicted the changes between one laboratory's films no better than assuming none. In–Zn and In–Ga–Zn oxides read 0.45 to 0.75, and no oxide of Hf or Zr could be checked. Other temperatures are nearly unchecked, and the cold values can be much lower still, as Si₃N₄'s was at 100 K.", "at_300_k_w_per_m_k": 0.71, "along_x_y_and_z_at_300_k_w_per_m_k": [0.754, 0.619, 0.757], "by_temperature_w_per_m_k": {"100 K": 0.37, "150 K": 0.501, "200 K": 0.593, "250 K": 0.66, "300 K": 0.71, "400 K": 0.777, "500 K": 0.819, "600 K": 0.845}}, "dielectric_response": {"method": "Perturbation theory in r²SCAN+rVV10 by our DFT code, on a shifted 2×2×2 mesh, with the ions' part from the harmonic modes at Γ. One soft mode can dominate that part in a cell.", "known_error": "These weren't themselves checked against measurements. In 356 oxide cells both constants were a median 2% above those of a method in VASP, whose static constant erred by about 25% against measured oxides. That one was 1.6 to 1.8 times too high for five of nine films with much La or Zr, and only 0.4 to 0.6 of the four highest measured constants, those of Nb₂O₅, SrTa₂O₆, LaLuO₃ and a bismuth borate.", "electronic_dielectric_constant": 3.17, "static_dielectric_constant": 11.7, "mean_born_charges_e": {"N": -2.24, "O": -1.95, "Si": 3.02, "Sr": 2.49}}, "run_times": ["r²SCAN+rVV10 relaxation, perturbation theory with a field and Allen–Feldman sums in our DFT code (102 atoms): 480 s on 16 vCPUs (AMD EPYC)."]}